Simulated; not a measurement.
{"formula": "MgIrO4", "space_group": "Pnc2", "property": "magnetic ground state among collinear orders", "method": {"name": "r²SCAN", "program": "The DFT code, and the DFT code for spin–orbit coupling, in r²SCAN's locally collinear form", "known_error": "On oxides and halides that come out as metals without a U in our tests, it told rightly whether a magnet has a net moment or is an antiferromagnet in 25 of 44, and gave moments to 32 of 38 that have no magnetic order. Its competing phases and elements may have used one too. Put on one zero, their energies agreed within 0.13 meV per atom in nine of ten, but about one magnetic run in fifty ended in another state."}, "notes": ["The moments are spins alone, and a site's is that within a sphere whose radius is about 0.4 of its atom's shortest bond. That holds only a third to three quarters of a 4d or 5d ion's spin.", "A label such as O1 counts that element's sites, in the structure's order.", "The values with spin–orbit coupling rest on a further run, with no atom moved and the spins started along c. All the others leave it out.", "Without a U, r²SCAN can turn an insulating oxide or halide with moments into a metal.", "The magnetic orders were compared without spin–orbit coupling, which is strong on Ir, and can change which is lowest.", "r²SCAN can give a metal moments that are too large, or that the real one lacks, and can choose the wrong order."], "caution": "Some of these results are doubtful; see the notes after them.", "values": {"magnetic_order": "antiferromagnetic", "kind_of_order_is_decided_in_this_method": true, "net_moment_μB_per_formula_unit": 0.0, "site_moments_μB": {"Ir": [0.76, -0.76], "O1": [0.35, -0.35], "O2": [0.12, -0.12, 0.02, -0.02]}, "with_spin_orbit": {"sizes_of_spin_moments_μB": {"Ir": 0.69, "O": {"from": 0.02, "to": 0.34}}}, "without_it_on_the_same_k_points": {"sizes_of_spin_moments_μB": {"Ir": 0.77, "O": {"from": 0.02, "to": 0.36}}}, "list_of_orders": [{"order": "the ground state's order (spins opposed in half of the Ir–Ir pairs at 3.56 Å, all at 4.48 Å, all at 5.16 Å and none at 5.53 Å)", "energy_meV_per_magnetic_atom": -89}, {"order": "spins opposed in all of the Ir–Ir pairs at 3.56 Å, none at 4.48 Å, all at 5.16 Å and none at 5.53 Å", "energy_meV_per_magnetic_atom": -81}, {"order": "spins opposed in half of the Ir–Ir pairs at 3.56 Å, all at 4.48 Å, none at 5.16 Å and none at 5.53 Å", "energy_meV_per_magnetic_atom": -70}, {"order": "spins opposed in half of the Ir–Ir pairs at 3.56 Å, all at 4.48 Å, all at 5.16 Å and all at 5.53 Å", "energy_meV_per_magnetic_atom": -69}, {"order": "parallel spins (0.6 μB on Ir)", "energy_meV_per_magnetic_atom": 0}]}, "structure": {"cell": {"a": 5.171, "b": 4.481, "c": 5.521}, "sites": [["Mg", "2a", 0, 0, 0], ["Ir", "2b", 0.5, 0, 0.2959], ["O", "4c", 0.1894, 0.2141, 0.2828], ["O", "4c", 0.3434, 0.745, 0.542]], "relaxed_in": "r²SCAN", "starting_structure": "a calculated one from the Alexandria database"}, "ground_state": {"method": "r²SCAN", "program": "The DFT code, and the DFT code for spin–orbit coupling, in r²SCAN's locally collinear form", "energy_above_hull_meV_per_atom": 53}, "notes_on_the_results": {"notes": ["By their coarse meshes of k-points, the list's energies can be several meV off.", "Spins are opposed in half of the Ir–Ir pairs at 3.56 Å and in all at 4.48 Å. The spins form (110) layers 1.7 Å apart, two up and two down.", "This is the lowest state found from 11 collinear starts. The list's distances and energies, per Ir, are from rougher runs with fewer k-points, on the structure relaxed from parallel spins. With the two compared states relaxed and with the full k-points, this state lies 92 meV per Ir below parallel spins. The list leaves out further states, from −61 up.", "By our own fit to the orders' energies, the Ir–Ir pairs at 3.56 Å favour opposed spins, yet this order has half of them parallel. So a non-collinear order, which this search leaves out, is likely to be lower.", "In its magnetic order, a distortion shifts atoms by up to 0.01 Å, which is averaged out in the structure that is given.", "Spin–orbit coupling takes the ground state's density of states at the Fermi level from 0.10 to 0.17 per eV per atom. The states vary steeply with energy near the Fermi level, so their average can be far from the density at that level itself.", "The spins' common axis was held where it started, and another may be lower in energy.", "With spin–orbit coupling, Ir's spin density can point many ways within each atom, and r²SCAN has no unique form for that. The run with it takes the locally collinear form, which follows the spin's direction at each point. The gap and Ir's spin can depend strongly on that choice, and on the code. The projected form, which is the DFT code's default and takes only the spin along one axis, tends to give narrower gaps, and the multicollinear form wider ones. None is known to be the most accurate.", "The integral of the spin density's size, whatever its direction, is 1.99 μB per formula unit with the coupling and 2.20 without it."]}}